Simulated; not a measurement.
{"formula": "Cu2Ag", "space_group": "I4/mmm", "property": "orbital make-up of the electronic states", "method": {"name": "r²SCAN, with Löwdin's projections of the states", "program": "our DFT code", "known_error": "In our tests on 61 crystals, our DFT code and VASP agreed within 0.05 eV on a centre and 1 point on a share nine times in ten, but another choice of orbitals often changes a share by 10 to 60% of itself, and typically moves a centre by 0.1 eV, or by 0.3 for an early metal's d and 0.7 for a metal's p."}, "notes": ["Our DFT code projects the states on free atoms' orbitals, made orthogonal by Löwdin's method, and our own script averages over energy, so counts and shares are approximate.", "A shell's centre is the mean energy of the middle 80% of its filled states, over all its element's atoms, and its marks are the means around their 10% and 90% points. Its count includes its share of the bonds, so a formally empty shell has one too.", "Energies are from the Fermi level, and states are counted down to −12 eV. A shell may have gaps between its marks, so its centre is a mean and needn't be a level. Weight in a distant band can pull a mark far out, and the centre too.", "Densities of states are of both spins, and are converged to about 5%, except beside narrow peaks and in dips. Those at the Fermi level are averaged over about 0.1 eV, so beside a steep edge they take in its tail."], "caution": "Some of these results are doubtful; see the notes after them.", "structure": {"cell": {"a": 2.842, "c": 29.895}, "sites": [["Cu", "4e", 0, 0, 0.1309], ["Cu", "4e", 0, 0, 0.2262], ["Cu", "4e", 0, 0, 0.3214], ["Ag", "2a", 0, 0, 0], ["Ag", "4e", 0, 0, 0.4292]], "relaxed_in": "r²SCAN", "starting_structure": "a calculated one from the Open Quantum Materials Database"}, "values": {"filled_shells": {"Cu 3d": {"electrons_per_atom": 9.8, "centre_eV": -2.92, "lower_mark_eV": -4.5, "upper_mark_eV": -1.8}, "Ag 4d": {"electrons_per_atom": 9.9, "centre_eV": -4.92, "lower_mark_eV": -6.3, "upper_mark_eV": -3.3}}, "states_at_the_fermi_level_per_eV_per_atom": 0.3, "mean_states_per_eV_per_atom_in_ranges_from_the_fermi_level": {"−1.5 to 0 eV": 0.31, "−0.3 to 0 eV": 0.28, "0 to 0.3 eV": 0.3, "0 to 1.5 eV": 0.27}, "shares_at_the_fermi_level_percent": {"Cu 3d": 22, "Ag 4d": 5, "the rest": 73}, "states_at_the_fermi_level_per_eV_per_atom_of_its_element": {"Cu 3d": 0.097, "Ag 4d": 0.044}}, "ground_state": {"method": "r²SCAN", "program": "our DFT code", "energy_above_hull_meV_per_atom": 52, "magnetic_order": "none"}, "notes_on_the_results": {"notes": ["Within 1.5 eV of the Fermi level the density of states, per eV and atom and averaged over about 0.1 eV, is highest (0.63) at the lower end of that range. Within 1.5 eV of the Fermi level it is lowest (0.24) at the upper end of that range.", "The rest of the states lies in shells that aren't named, such as most elements' outer s, or in no orbital, as between the atoms. At the Fermi level it is so large that the named shells are a poor description. Most metals' empty p shells aren't projected on, so their neighbours' counts and shares take in part of that weight."]}, "run_times": {"this_property": ["Our DFT code, r²SCAN single point with density of states (9 atoms, 13×13×13 k-mesh, 23×23×23 k-mesh for the density of states): 52 s on 16 vCPUs (AMD EPYC)."]}}